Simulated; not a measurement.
{"formula": "Ag5ZnAl2", "space_group": "Pbam", "property": "optical response and colour of a metal", "method": {"name": "r²SCAN", "program": "dft", "known_error": "In our tests on 21 metals, its reflectance near 633 nm missed the measured one by 4 percentage points in the median, but by 19 to 28 in copper, TiN and AuAl₂, and in an earlier test by 38 in VN."}, "notes": ["The spectrum is that of independent particles, without local fields or spin–orbit coupling. The free electrons' damping isn't calculated, but taken as 0.1 eV. The transitions between bands are smeared by 0.1 eV, and their lifetimes, which would smooth peaks and dips, are left out.", "A reflectance is a flat surface's at normal incidence, and the colour is that of its mirror reflection in daylight. They and ε are means over polarisations. The film is free-standing and has that mean ε, and the sunlight is AM1.5G. The sphere is far smaller than the wavelength, and a value for a range is a mean over photon energy.", "r²SCAN puts the filled d bands of Ag too high, so any transitions from them begin too low, in a true metal by some tenths of an eV.", "The lowest plasmon is taken as the first energy at which ε₁ rises through zero with an ε₂ under 2, or under 5 if that zero is sharp. The strongest peak of energy loss can lie far higher. Over 8 eV ε₁ often grazes zero, so the plasmon can be many eV wide, and another zero could have counted. Its energy hasn't been tested against measurement."], "structure": {"cell": {"a": 5.559, "b": 10.808, "c": 4.318}, "sites": [["Ag", "2a", 0, 0, 0], ["Ag", "4g", 0.1046, 0.2576, 0], ["Ag", "4h", 0.1714, 0.6134, 0.5], ["Zn", "2c", 0, 0.5, 0], ["Al", "4h", 0.1681, 0.8694, 0.5]], "relaxed_in": "r²SCAN", "starting_structure": "a calculated one from the Alexandria database"}, "values": {"unscreened_plasma_energy_of_free_electrons_eV": 7.31, "least_unscreened_plasma_energy_over_polarisations_eV": 6.56, "polarisation_of_plasmon_and_onset": "along c", "lowest_plasmon_eV": 10.3, "interband_onset_eV": null, "reflectance_percent": {"450 nm": 69, "550 nm": 70, "633 nm": 71, "650 nm": 70}, "permittivity_at_633_nm": {"ε1": -16, "ε2": 26}, "interband_ε2": {"0.5 eV": 35, "0.75 eV": 22, "1 eV": 15, "1.25 eV": 20, "1.5 eV": 24, "2 eV": 24, "3 eV": 8.8, "5 eV": 3.1}, "plasmonic_quality_−ε1/ε2_at_633_nm": 0.61, "colour_CIELAB": {"L*": 87, "a*": 0, "b*": 1, "C*": 1}, "sunlight_absorbed_by_an_opaque_piece_percent": 26, "daylight_through_a_10_nm_film_percent": 19, "width_of_hyperbolic_range_eV": 0.0, "absorption_of_a_small_sphere_in_water_um2_per_um3": {"400 to 700 nm": 14, "700 to 1350 nm": 4.0}, "mean_interband_ε2_from_800_to_2500_nm": 21}, "ground_state": {"method": "r²SCAN", "program": "dft", "energy_above_hull_meV_per_atom": 26, "magnetic_order": "none"}, "notes_on_the_results": {"notes": ["The free electrons' plasma energy is 7.31 eV (6.6 along a, 7.6 along b and 7.7 along c). The plasmon is given for light polarised along c, where the crystal conducts best. With the transitions between bands, the lowest plasmon lies at 10.30 eV, where that polarisation's ε₁ rises through zero and ε₂, with the free electrons' part, is 1.8.", "Up to 8 eV, the mean ε₂ of the transitions between bands has a local peak of 28 at 1.8 eV. For light polarised along c, the ε₂ of the transitions between bands is already over 1 at 0.3 eV, the lowest energy that is looked at, so no onset is given. A clear window, in which it stays under 1 just above the plasmon, is looked for only where the plasmon lies under 5 eV.", "At 633 nm, depending on the polarisation, it reflects 73% along a, 69% along b and 71% along c, a contrast of 4 points.", "Between 0.5 and 5 eV, a small sphere of it in water absorbs with its most prominent peak at 4.83 eV, where its cross-section for each volume is 152 μm² per μm³ and ε is −2.6 + 2.9i for the polarisation that absorbs most. The sphere's plasmon needs ε₁ near −3.5 and a small ε₂.", "From 1.29 eV to 1.50 eV, ε₁ is negative for one polarisation and positive for another. But to count as hyperbolic it has to be larger in size than ε₂ in both, and no such range is 0.05 eV wide. Within that stretch it comes nearest at 1.40 eV, where ε is 1.9 + 38i along a, −18 + 16i along b and −21 + 17i along c."]}, "run_times": {"this_property": ["r²SCAN single point with independent-particle optics (16 atoms, 240 k-points, 120-point k-mesh for the optics, 194 bands, k·p interpolation between the k-points): 3.2 min on 4 vCPUs (AMD EPYC)."]}}